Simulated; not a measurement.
{"material": "an amorphous solid of 30.0% CaO, 10.0% Al₂O₃, 60.0% SiO₂ by moles", "nominal_atomic_percent": {"Al": 6.9, "Ca": 10.34, "O": 62.07, "Si": 20.69}, "how_its_cells_were_made": "The learned potential PET-MAD-S 1.6 cooled 6 melts of about 100 atoms (starting temperature 3700 to 4500 K) at 82 to 98 K/ps, with its pressure corrected to DFT's, to 45% of their starting temperature, and then to 300 K in a few ps. VASP, in r²SCAN+rVV10 without spin, then relaxed each glass's atoms and volume at 0 K. Springs kept the hot anions from pairing. So fast a quench leaves more disorder than a real glass has, and the composition may really crystallise or unmix.", "cell": "Number 6 of 6. One cell's values scatter about the glass's.", "atoms_in_the_cell": {"Al": 8, "Ca": 10, "O": 64, "Si": 21}, "structure": {"method": "A learned potential's quench, last relaxed in r²SCAN+rVV10 by our DFT code.", "cubic_cell_side_angstrom": 11.317, "positions_angstrom": {"Al": [[4.41, 6.84, 4.04], [10.04, 10.84, 8.76], [10.21, 7.47, 10.63], [0.87, 10.7, 2.89], [5.68, 2.49, 1.53], [8.95, 5.75, 3.91], [6.91, 10.93, 8.18], [0.17, 8.12, 7.75]], "Ca": [[9.89, 2.91, 6.08], [4.17, 9.59, 4.89], [7.18, 7.22, 9.18], [3.35, 4.03, 3.85], [0.65, 7.47, 2.07], [4.15, 2.98, 8.95], [3.98, 6.01, 0.68], [8.3, 3.01, 9.08], [1.71, 9.33, 10.46], [2.69, 6.47, 8.86]], "O": [[3.3, 1.94, 4.98], [7.7, 7.99, 6.95], [1.22, 3.2, 4.36], [0.45, 3.75, 11.28], [1.66, 7.18, 7.11], [4.58, 5.32, 5.22], [2.73, 4.66, 10.33], [10.92, 9.52, 3.19], [0.27, 7.86, 9.52], [4.0, 10.11, 0.93], [6.21, 3.65, 9.48], [2.99, 7.61, 4.89], [10.45, 6.73, 7.25], [10.89, 8.72, 0.54], [5.23, 1.18, 0.49], [9.07, 10.72, 0.65], [3.83, 5.78, 2.77], [9.34, 6.25, 9.55], [10.98, 10.63, 10.18], [0.48, 11.1, 1.23], [7.85, 10.63, 6.78], [0.6, 4.92, 2.41], [1.2, 5.74, 4.77], [8.27, 11.0, 9.44], [3.64, 8.41, 9.47], [0.38, 8.23, 5.28], [2.25, 9.62, 2.89], [10.15, 4.48, 4.41], [0.51, 5.27, 9.06], [7.94, 2.38, 6.87], [5.82, 6.09, 10.56], [6.04, 9.44, 8.59], [5.93, 1.43, 5.26], [2.6, 7.94, 0.93], [9.78, 4.17, 7.92], [5.26, 3.96, 0.63], [1.35, 2.83, 9.0], [0.87, 2.01, 6.44], [9.19, 9.11, 5.12], [10.72, 6.16, 0.54], [4.55, 11.23, 3.62], [5.97, 1.07, 7.93], [9.92, 9.39, 7.69], [4.53, 8.31, 2.87], [10.03, 7.11, 3.56], [0.87, 0.8, 3.87], [6.52, 10.22, 11.3], [5.74, 7.69, 5.08], [9.8, 3.67, 1.48], [5.46, 3.39, 6.84], [8.56, 8.57, 10.5], [3.78, 10.08, 7.41], [8.03, 5.21, 2.55], [7.82, 4.39, 11.3], [7.38, 2.64, 1.87], [4.83, 2.51, 3.05], [4.37, 10.93, 9.88], [2.15, 11.19, 5.76], [2.09, 0.62, 8.29], [6.14, 6.03, 7.18], [3.76, 4.91, 7.78], [10.62, 1.11, 8.22], [1.14, 9.66, 7.82], [7.88, 6.03, 5.2]], "Si": [[4.46, 9.63, 8.86], [10.99, 4.65, 1.05], [8.66, 9.26, 6.62], [6.25, 4.56, 10.8], [1.6, 7.14, 5.52], [2.24, 10.66, 7.26], [1.26, 4.15, 9.95], [4.95, 4.94, 6.73], [0.85, 1.64, 8.04], [10.31, 5.62, 8.39], [8.2, 3.97, 1.55], [6.85, 6.94, 5.98], [5.05, 10.97, 0.08], [6.39, 2.06, 6.67], [3.4, 8.98, 1.94], [4.68, 1.36, 4.2], [8.06, 10.06, 10.88], [1.7, 1.47, 5.06], [0.41, 4.54, 4.02], [10.65, 10.33, 0.43], [10.41, 8.5, 4.3]]}}, "density": {"method": "The volume that VASP's r²SCAN+rVV10 gave after the learned potential's quench.", "known_error": "It was 4% from the measured density (root mean square) in 45 oxide glasses and dense films.", "g_per_cm3": 2.56}, "thermal_conductivity": {"method": "Calculated by the harmonic theory of Allen and Feldman, in r²SCAN+rVV10 without spin, by our plane-wave PAW DFT code. That relaxed the cell's atoms again at its volume, to 0.003 eV/Å, and found its force constants by perturbation theory, at 500 eV and Γ. They were interpolated to 4×4×4 wavevectors, with the long-ranged forces of the Born charges. A mode's diffusivity sums its couplings to the others by the heat flux, and we gave that sum's delta function a Gaussian's standard deviation of 1.3 meV, which is four spacings of the lower half of the modes. The modes have Bose–Einstein statistics, and the structure is frozen at every temperature. Anharmonicity, the long free paths of sound waves, any electrons' heat and a film's interfaces are left out.", "known_error": "It usually reads low, and it failed its check on films. For about 55 bulk oxide glasses at room temperature, it gave a median 0.8 of the measured value, and 0.65 to 1.1 for eight in ten. About a quarter of those were measured as diffusivities, which we multiplied by our own heat capacities. For 19 oxide and nitride films the median was 0.8 too, but that range was 0.5 to 1.6, and it predicted the changes between one laboratory's films no better than assuming none. In–Zn and In–Ga–Zn oxides read 0.45 to 0.75, and no oxide of Hf or Zr could be checked. Other temperatures are nearly unchecked, and the cold values can be much lower still, as Si₃N₄'s was at 100 K.", "at_300_k_w_per_m_k": 0.891, "along_x_y_and_z_at_300_k_w_per_m_k": [0.864, 0.903, 0.905], "by_temperature_w_per_m_k": {"100 K": 0.455, "150 K": 0.629, "200 K": 0.747, "250 K": 0.83, "300 K": 0.891, "400 K": 0.972, "500 K": 1.02, "600 K": 1.05}}, "dielectric_response": {"method": "Perturbation theory in r²SCAN+rVV10 by our DFT code, on a shifted 2×2×2 mesh, with the ions' part from the harmonic modes at Γ. One soft mode can dominate that part in a cell.", "known_error": "These weren't themselves checked against measurements. In 356 oxide cells both constants were a median 2% above those of a method in VASP, whose static constant erred by about 25% against measured oxides. That one was 1.6 to 1.8 times too high for five of nine films with much La or Zr, and only 0.4 to 0.6 of the four highest measured constants, those of Nb₂O₅, SrTa₂O₆, LaLuO₃ and a bismuth borate.", "electronic_dielectric_constant": 2.43, "static_dielectric_constant": 6.94, "mean_born_charges_e": {"Al": 2.72, "Ca": 2.32, "O": -1.72, "Si": 3.11}}, "run_times": ["r²SCAN+rVV10 relaxation, perturbation theory with a field and Allen–Feldman sums in our DFT code (103 atoms): 448 s on 16 vCPUs (AMD EPYC)."]}